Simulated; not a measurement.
{"formula": "CuGeO3", "space_group": "Pmma", "property": "pair of antisites", "of": {"defect": "Cu and Ge on each other's sites", "charge": 0}, "method": {"name": "r²SCAN+rVV10 supercell, relaxed in a fixed cell", "program": "our DFT code", "known_error": "It wasn't checked against measurement; in seven tests a larger cell changed it by up to 0.34 eV, and may change it by more where the two atoms aren't neighbours or leave their sites."}, "notes": ["Two nearby atoms of unlike elements, from among Cu and Ge, were exchanged in an antiferromagnetic supercell of 80 atoms that repeats every 10.1 Å, and all atoms were relaxed in the fixed cell.", "Only the neutral defect was calculated, though in a crystal with a gap a charged one may cost less.", "The remaining notes are on the crystal's structure and ground state.", "Without a U, the gap in r²SCAN+rVV10 of a compound with moments on an open d shell can be several times too narrow.", "r²SCAN+rVV10 can choose the wrong magnetic order, or give one to a crystal that really has none."], "structure": {"cell": {"a": 8.23, "b": 2.947, "c": 4.819}, "sites": [["Cu", "2a", 0, 0, 0], ["Ge", "2f", 0.25, 0.5, 0.4337], ["O", "2e", 0.25, 0, 0.6403], ["O", "4j", 0.0776, 0.5, 0.2222]], "relaxed_in": "r²SCAN+rVV10", "starting_structure": "a measured one from the Crystallography Open Database"}, "values": {"energy_to_exchange_two_nearby_atoms_eV": 2.16}, "ground_state": {"method": "r²SCAN+rVV10", "program": "our DFT code", "energy_above_hull_meV_per_atom": 61, "magnetic_order": "antiferromagnetic"}, "notes_on_the_results": {"notes": ["The cheapest pair is Cu–Ge (3.72 Å), whose exchange takes 2.16 eV.", "The mean distance to the atoms that were nearest to each site goes from 1.93 to 1.86 Å with Ge on Cu's site (4 O) and from 1.76 to 1.97 Å with Cu on Ge's site (4 O, which end at 1.82 to 2.29 Å). The distances that shorten by 0.4 Å or more, to under 3.6 Å, are 1 Ge–O from 2.69 to 1.80 Å, 1 Ge–Ge from 3.72 to 3.17 Å and 2 O–O from 3.47 to 2.89 Å.", "The exchanged atoms' moments: Cu +0.5 μB, against +0.7 on its own site. Each is counted in a sphere whose size follows the atom's shortest bond, so part of a change can come from that. The crystal's gap in r²SCAN+rVV10 is 1.65 eV, and the swap leaves 5.0 electrons in it, about 0.6 eV above the valence band (from 0.4 to 0.8 eV in this cell), and 1.0 empty states in it, about 1.2 eV above the valence band. Further empty levels lie down to about 0.2 eV under the conduction band, and further filled levels lie up to about 0.2 eV above the valence band.", "A learned potential (PET-OMat) gave DFT its first guesses, and found no other low minimum by pushing the atoms around this pair, leaving aside any in which it goes back. Also relaxed: Cu–Ge (3.28 Å) from a pushed guess, 0.35 eV higher; Cu–Ge (3.28 Å) from its first guess, 0.38 eV higher.", "The remaining notes are on the crystal's structure and ground state.", "An estimate puts this formula's other structure higher. It rests on a stored DFT result in VASP's r²SCAN+rVV10, shifted by a fit to the scale of our DFT code's r²SCAN+rVV10. Only the shift depends on a structure that a learned potential relaxed."]}, "run_times": {"this_property": ["The learned potential PET-OMat, relaxations of a supercell with an antisite pair (80 atoms, 2 defect positions): 57 s on 16 vCPUs (AMD EPYC).", "Our DFT code, r²SCAN+rVV10 relaxation in a fixed cell, 4 runs (80 atoms, 9 k-points, spin-polarised): from 87 s (5 steps) to 2.5 min (7 steps) on 16 vCPUs (AMD EPYC), summing to 7.4 min.", "Our DFT code, r²SCAN+rVV10 single point, 5 runs (spin-polarised): from 9 s (20 atoms, 108 k-points) to 2.8 min (80 atoms, 3×3×3 k-mesh) on 16 vCPUs (AMD EPYC), summing to 6.1 min.", "Our DFT code, r²SCAN+rVV10 single point (20 atoms, 36 k-points, spin-polarised): 9 s on 4 vCPUs (AMD EPYC).", "Together these used 3.9 vCPU-hours.", "Its runs, timed or not, include those on the perfect crystal."]}}